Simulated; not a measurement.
{"formula": "YScSe3", "space_group": "Cmcm", "property": "refractive index and optical absorption", "method": {"name": "r²SCAN by independent particles, moved to HSE06's gap, without excitons, local fields, phonons or spin–orbit coupling", "program": "dft", "known_error": "In our tests on 54 crystals with direct gaps over 1.2 eV, it missed the refractive index measured below the gap by 3% on average, while Abbe numbers were about a quarter too high, and absorption near the edge was often only half the measured."}, "notes": ["Coordinates of k are in the reciprocal axes of the conventional cell."], "caution": "Some of these results are doubtful; see the notes after them.", "values": {"refractive_index_at_long_wavelengths": 2.89, "electronic_permittivity": 8.34, "refractive_index_at_589_nm": 3.35, "refractive_index_at_589_nm_by_polarisation": {"along a": 3.43, "along b": 3.35, "along c": 3.26}, "birefringence_at_long_wavelengths": 0.094, "birefringence_at_589_nm": 0.176, "abbe_number": null, "onset_of_direct_absorption_at_1_per_μm_eV": 1.95, "onset_above_band_gap_eV": 1.05, "onset_of_direct_absorption_at_10_per_μm_eV": 2.71, "direct_absorption_at_589_nm_per_μm": 4.3, "efficiency_of_an_ideal_solar_cell_0.5_μm_thick_by_direct_absorption_percent": 9.3}, "structure": {"cell": {"a": 3.874, "b": 12.67, "c": 9.648}, "sites": [["Y", "4c", 0, 0.2519, 0.25], ["Sc", "4a", 0, 0, 0], ["Se", "4c", 0, 0.9142, 0.25], ["Se", "8f", 0, 0.3576, 0.5627]], "relaxed_in": "r²SCAN", "starting_structure": "a calculated one, made by putting other elements into a structure from the Materials Project or the Crystallography Open Database and relaxing it with the learned potential PET-OMat"}, "ground_state": {"method": "r²SCAN", "program": "dft", "energy_above_hull_meV_per_atom": 23, "magnetic_order": "none"}, "notes_on_the_results": {"notes": ["Every transition is moved up by 0.44 eV, which makes the least direct gap 1.42 eV, as in HSE06. The band gap in HSE06 is 0.90 eV, and without phonons nothing is absorbed between the two.", "The transition across r²SCAN's least direct gap, at a point near k = (0, 0.63, 0), is forbidden or nearly so: its Kane energy 2|p|²/m is under 0.01 eV. The first transition at that point whose mean Kane energy is 1 eV or more lies 1.63 eV higher.", "Direct absorption that is under 1 per μm, but can still matter in a thick piece, begins at the least direct gap of 1.42 eV.", "Some polarisation reaches 1 per μm at 1.93 eV, and at 2.07 eV all of them do, a spread of 0.14 eV. By axis, it is first reached at 1.95 eV along a, 1.93 eV along b and 2.07 eV along c.", "Up to 8 eV, the mean ε₂, smoothed by 0.1 eV, has peaks of 10 at 3.4 eV and 11 at 5.7 eV.", "Light of 589 nm lies above the direct gap, so the index there is the real part of a complex one, which we haven't tested and which can change fast with the wavelength. The mean index rises by 0.1781 from 656 to 486 nm, for an Abbe number of 13.2, which doesn't count, since the crystal absorbs at or near those wavelengths.", "Sunlight (AM1.5G) offers 52.1 mA/cm² above the band gap of 0.90 eV, of which a film 500 nm thick on a mirror, with no reflection at its front, absorbs 17.3 by direct transitions. With only the radiative loss of a perfect absorber with that gap, a film's efficiency would be 9.3%. With so indirect a gap a real film also absorbs with a phonon's help, as silicon does, and could be far more efficient.", "Spin–orbit coupling, which is left out, narrows the band gap by 0.05 eV, and may move the onsets by as much.", "The onsets share the error of HSE06's gap. In our tests on 27 semiconductors to which it gave under 1 eV, HSE06 missed the measured gap by 0.2 eV on average.", "The remaining notes are on the crystal's structure and ground state.", "In r²SCAN, a gap as narrow as this crystal's is often half the real one, or less."]}, "run_times": {"this_property": ["HSE06 single point with band energies (10 atoms, 96 k-points, bands at 1 k-point): 28 s on 16 vCPUs (AMD EPYC).", "r²SCAN single point with independent-particle optics (10 atoms, 144 k-points, 135 bands, k·p interpolation between the k-points): 79 s on 4 vCPUs (AMD EPYC).", "r²SCAN single point with independent-particle optics (10 atoms, 144 k-points, 1 k-point for the optics, 36 empty bands): 19 s on 4 vCPUs (AMD EPYC).", "Together these used 14 vCPU-minutes."]}}